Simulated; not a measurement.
{"formula": "NaF", "space_group": "Fm-3m", "property": "band gap under pressure", "method": {"name": "r²SCAN, from cells of slightly less and more volume with the shape and atoms relaxed, at 0 K", "program": "dft", "known_error": "In our tests of r²SCAN on nine mostly stiff crystals without moments, the gap's dE/d ln V was on average 1.0 eV from the measured one and its dE/dP 7 meV per GPa, though a soft crystal's error per GPa can be many times that."}, "notes": ["The remaining notes are on the crystal's structure and ground state.", "The gap of a halide in r²SCAN is typically 25 to 35% too narrow, by our tests."], "structure": {"cell": {"a": 4.594}, "sites": [["Na", "4a", 0, 0, 0], ["F", "4b", 0.5, 0.5, 0.5]], "relaxed_in": "r²SCAN", "starting_structure": "a measured one from the Crystallography Open Database"}, "values": {"gap_slope_with_pressure_meV_per_GPa": 106, "gap_slope_with_log_volume_eV": -5.8, "least_direct_gap_slope_with_log_volume_eV": -5.8, "hydrostatic_bulk_modulus_GPa": 54.5}, "measured": ["The measured bulk modulus is 48.3 GPa, at room temperature, by ultrasonic pulse superposition, on a single crystal (Jones, thesis, 1976).", "Crystals usually soften as they warm, so a modulus that is measured at room temperature tends to lie below the true one at 0 K.", "Measured: bulk modulus 49 GPa (polycrystal, 298 K).", "Measured: bulk modulus 48.5 GPa.", "Measured: bulk modulus 48.5 GPa (single crystal, 300 K, from measured single-crystal elastic constants)."], "ground_state": {"method": "r²SCAN", "program": "dft", "energy_above_hull_meV_per_atom": 0, "band_gap_eV": 7.28, "magnetic_order": "none"}, "notes_on_the_results": {"notes": ["With 2% less and more volume (steps of 0.02 in ln V), and the shape and atoms relaxed, the pressure changes by +1.14 and −1.04 GPa, which is a bulk modulus of 54.5 GPa.", "The r²SCAN gap changes by +117 meV when squeezed and by −114 meV when stretched, so dE/d ln V is −5.80 eV and dE/dP is 106.4 meV per GPa.", "The gap stays direct, so the least direct gap has nearly the same slope."]}, "run_times": {"this_property": ["r²SCAN relaxation in a fixed cell, 3 runs (2 atoms, 12×12×12 k-mesh, 1 step): 4 to 5 s each on 4 vCPUs (AMD EPYC), summing to 14 s.", "r²SCAN single point with band energies, 3 runs (2 atoms, 7×7×7 k-mesh, bands at 47 k-points): 4 s each on 4 vCPUs (AMD EPYC), summing to 12 s.", "Together these used 1.7 vCPU-minutes."]}}